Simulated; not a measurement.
{"formula": "LaCeSi", "space_group": "I4/mmm", "property": "Bader charges", "method": {"name": "r²SCAN, with Bader's analysis of the density", "program": "our DFT code", "known_error": "In our tests on over 100 crystals, our DFT code's and VASP's mean charges of an element differed by 0.01 e in the median, and by about 0.3 e at most, in perchlorates, where our DFT code's match a calculation with all the electrons."}, "notes": ["A Bader charge is not an oxidation state: in a salt it's usually smaller, and in an alloy it also counts how the atoms share the space.", "Our own script averages the atoms' charges, and gives any maximum of the density on a bond between two like atoms of a non-metal or metalloid to those atoms.", "Electrons between the atoms, as in an electride, count as an atom's unless the density has a maximum there.", "The remaining notes are on the crystal's structure and ground state.", "r²SCAN leaves the 4f electron of trivalent Ce at the Fermi level, which can make an insulator a metal. A partly filled 4f shell has several states in r²SCAN, and a calculation can end in one that is up to 0.1 eV per atom above the lowest.", "r²SCAN can give a metal moments that are too large, or that the real one lacks, and can choose the wrong order."], "caution": "The crystal's structure or ground state is in some doubt; see the notes after the results.", "structure": {"cell": {"a": 4.412, "c": 17.045}, "sites": [["La", "4e", 0, 0, 0.1803], ["Ce", "4c", 0, 0.5, 0], ["Si", "4e", 0, 0, 0.3707]], "relaxed_in": "r²SCAN", "starting_structure": "a calculated one from the Alexandria database"}, "values": {"mean_charges_e": {"La": 1.26, "Ce": 0.6, "Si": -1.87}, "mean_basin_volumes_Å3": {"La": 26.2, "Ce": 24.4, "Si": 32.3}}, "ground_state": {"method": "r²SCAN", "program": "our DFT code", "energy_above_hull_meV_per_atom": 6, "magnetic_order": "ferromagnetic"}, "notes_on_the_results": {"notes": ["The remaining notes are on the crystal's structure and ground state.", "The crystal lies 6 meV per atom above another structure of this formula, one built by analogy with a form of LaScSi, in space group Imm2."]}, "run_times": {"this_property": ["Our DFT code, r²SCAN single point with Bader charges (6 atoms, 512 k-points, spin-polarised): 1.8 min on 4 vCPUs (Intel Xeon)."]}}